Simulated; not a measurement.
{"formula": "La3NiRh2In2Sn", "space_group": "Amm2", "property": "Mössbauer parameters", "of": {"nucleus": "119Sn"}, "method": {"name": "r²SCAN", "program": "dft", "known_error": "In our tests its isomer shifts missed 27 measured ones by 0.12 mm/s on average, and its splittings were typically a quarter off, and too large for tin(II)."}, "notes": ["The parameters are for atoms at rest. Velocities are for the γ ray of 23.87 keV. The splitting has the sign of eQVzz, for the excited level's tabulated quadrupole moment Q of −132 mb (Stone, IAEA, INDC(NDS)-0833, 2021).", "The isomer shift is against CaSnO₃ or SnO₂, from the density at the nucleus by a straight line that is fitted to the measured shifts of 27 sites. How well it ranks similar crystals hasn't been tested.", "Spin–orbit coupling is left out, which can move the gradients at and beside In and Sn. In our tests it moved some heavy elements' by next to nothing, and Bi's in Bi₂Se₃ by over half."], "values": {"sites": {"Sn": {"isomer_shift_mm_per_s": 1.79, "quadrupole_splitting_mm_per_s": 0.84, "Vzz_1e21_V_per_m2": -9.2, "asymmetry": 0.8, "Vzz_axis": "along a"}}}, "structure": {"cell": {"a": 4.199, "b": 13.018, "c": 7.489}, "sites": [["La", "2a", 0, 0, 0], ["La", "4d", 0, 0.2066, 0.3725], ["Ni", "2a", 0, 0, 0.5751], ["Rh", "4e", 0.5, 0.1641, 0.0856], ["In", "4e", 0.5, 0.1192, 0.7016], ["Sn", "2b", 0.5, 0, 0.3474]], "relaxed_in": "r²SCAN", "starting_structure": "a calculated one from the Open Quantum Materials Database"}, "ground_state": {"method": "r²SCAN", "program": "dft", "energy_above_hull_meV_per_atom": 4, "magnetic_order": "none"}, "notes_on_the_results": {"notes": ["By Löwdin's projections, Sn's valence shell holds 1.33 s and 2.86 p electrons, of which the p orbital along the axis of Vzz holds 1.05 electrons, and the two across it 0.91 each on average. These counts move charge from anions to cations, so they compare only between sites with like neighbours, and to about 0.03 electron. In our tests an imbalance of under 0.2 electron followed the gradient poorly. In a few test crystals an s electron was worth about +3.6 mm/s of shift, and a p electron −0.4."]}, "run_times": {"this_property": ["r²SCAN single point with electric field gradients, 2 runs (9 atoms): 27 s (960 k-points) and 51 s (1,920 k-points) on 16 vCPUs (AMD EPYC).", "r²SCAN single point (9 atoms, 480 k-points): 69 s on 4 vCPUs (AMD EPYC).", "Together these used 25 vCPU-minutes."]}}